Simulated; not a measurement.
{"formula": "La8Ge5Si", "space_group": "I-4", "property": "Bader charges", "method": {"name": "r²SCAN, with Bader's analysis of the density", "program": "our DFT code", "known_error": "In our tests on over 100 crystals, our DFT code's and VASP's mean charges of an element differed by 0.01 e in the median, and by about 0.3 e at most, in perchlorates, where our DFT code's match a calculation with all the electrons."}, "notes": ["A Bader charge is not an oxidation state: in a salt it's usually smaller, and in an alloy it also counts how the atoms share the space.", "Our own script averages the atoms' charges, and gives any maximum of the density on a bond between two like atoms of a non-metal or metalloid to those atoms.", "Electrons between the atoms, as in an electride, count as an atom's unless the density has a maximum there."], "caution": "The crystal's structure or ground state is in some doubt; see the notes after the results.", "structure": {"cell": {"a": 9.391, "c": 9.382}, "sites": [["La", "8g", 0.0653, 0.1851, 0.309], ["La", "8g", 0.0658, 0.3159, 0.9412], ["Ge", "2a", 0, 0, 0], ["Ge", "8g", 0.1253, 0.2502, 0.625], ["Si", "2c", 0, 0.5, 0.25]], "relaxed_in": "r²SCAN", "starting_structure": "a calculated one from the Alexandria database"}, "values": {"mean_charges_e": {"La": 1.4, "Ge": -1.86, "Si": -1.89}, "mean_basin_volumes_Å3": {"La": 24.9, "Ge": 35.7, "Si": 35.6}}, "ground_state": {"method": "r²SCAN", "program": "our DFT code", "energy_above_hull_meV_per_atom": 0, "magnetic_order": "none"}, "notes_on_the_results": {"notes": ["The remaining notes are on the crystal's structure and ground state.", "The ground state's bands, in r²SCAN, touch or overlap only slightly, and that functional can close a real gap."]}, "run_times": {"this_property": ["Our DFT code, r²SCAN single point with Bader charges (14 atoms, 6×6×6 k-mesh): 27 s on 16 vCPUs (Intel Xeon)."]}}